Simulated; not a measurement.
{"formula": "IrSbS", "space_group": "P2_13", "property": "surface energy and band edges", "of": {"face": "(1 1 0)", "termination": "S, with Ir at 0.90 Å beneath it as cut"}, "method": {"name": "r²SCAN on a slab, with HSE06 for the band edges that are marked so", "program": "dft", "known_error": "In our tests on ten faces, ionisation energies were on average 0.4 eV off in HSE06 and 0.8 in r²SCAN, and up to 1.1 and 1.7 too low (MgO), and seven faces' affinities 0.3 and 0.4 eV off on average, and up to 0.9 and 1.2; the surface energy is untested."}, "notes": ["The band edges given are the crystal's own.", "The surface stress is rough: in our test on one face of a metal, it went from 0.8 to 1.9 N/m with the mesh and the thickness.", "The cut parts a slightly buckled plane of atoms, and a face that ends in the whole plane can have very different values.", "The cut breaks 11.5 Ir–S (2.47 Å) and 3.8 Ir–Sb (2.59 Å) bonds per nm², for the two new faces together.", "The slab is bare and stoichiometric. A learned potential (PET-OMat) chose its cut and starting positions, from which r²SCAN relaxed it, with its middle held. A reconstruction may have been missed.", "The remaining notes are on the crystal's structure and ground state.", "The gap in r²SCAN is typically 20 to 30% too narrow, by our tests.", "With spin–orbit coupling a gap in r²SCAN is usually too narrow, so it needn't be nearer the real one than the gap without."], "caution": "Some of these results are doubtful; see the notes after them.", "structure": {"cell": {"a": 6.073}, "sites": [["Ir", "4a", 0.0119, 0.0119, 0.0119], ["Sb", "4a", 0.3779, 0.3779, 0.3779], ["S", "4a", 0.6164, 0.6164, 0.6164]], "relaxed_in": "r²SCAN", "starting_structure": "a calculated one from the Materials Project", "slab": {"atoms": 60, "thickness_A": 21.5, "surface_cell": {"a": 6.07, "b": 8.59, "gamma": 90.0}}}, "values": {"surface_energy_J_per_m2": 1.62, "ionisation_energy_eV": 5.44, "electron_affinity_eV": 3.72, "ionisation_energy_hse06_eV": 5.62, "electron_affinity_hse06_eV": 3.41, "work_function_eV": 4.54, "gap_at_face_eV": 0.0, "tensile_surface_stress_averaged_over_directions_N_per_m": 0.6, "outer_atoms_move_out_from_slab_middle_A": {"S": -0.05}}, "ground_state": {"method": "r²SCAN", "program": "dft", "energy_above_hull_meV_per_atom": 0, "magnetic_order": "none"}, "notes_on_the_results": {"notes": ["The face has states of its own at the Fermi level. Moments or a larger reconstruction could open a gap and lower the energy.", "The band edges in HSE06 rest on its gap for the crystal, of 2.21 eV. In our tests on eight semiconductors of Ru or Ir, HSE06's gaps were 0.3 eV wider than measured on average, and r²SCAN's were the nearer in six.", "HSE06 was run on a mesh that is coarse for a slab with no gap, so its band edges are less sure.", "The values leave out spin–orbit coupling, which takes the crystal's gap from 1.72 to 1.59 eV, and can move both band edges.", "Another cut of this face gives 1.56 J/m²."]}, "run_times": {"this_property": ["The learned potential PET-OMat, first guess at the structure, which DFT may not use (12 atoms): 8 s on 4 vCPUs (AMD EPYC).", "The learned potential PET-OMat, screening and relaxations of candidate slabs, 3 runs (at most 128 atoms): from 86 s (1 face) to 4.8 min (8 faces) on 16 vCPUs (AMD EPYC), summing to 8.2 min.", "r²SCAN relaxation in a fixed cell, 10 runs (cell with vacuum): from 15 s (24 atoms, 9 k-points, 5 steps) to 2.4 min (60 atoms, 30 k-points, 5 steps) on 16 vCPUs (AMD EPYC), summing to 11 min.", "r²SCAN single point, 18 runs: from 18 s (36 atoms, 12 k-points, cell with vacuum) to 9.1 min (120 atoms, 28 k-points, cell with vacuum) on 16 vCPUs (AMD EPYC), summing to 38 min.", "r²SCAN single point, 7 runs: from 15 s (12 atoms, 150 k-points) to 44 s (36 atoms, 6 k-points, cell with vacuum) on 4 vCPUs (AMD EPYC), summing to 3.5 min.", "r²SCAN single point with band energies, 3 runs (bands at 16 k-points, cell with vacuum): from 46 s (36 atoms, 25 k-points) to 3.3 min (60 atoms, 63 k-points) on 16 vCPUs (AMD EPYC), summing to 6.2 min.", "r²SCAN single point with band energies, 2 runs (12 atoms, bands at 1 k-point): 7 s (54 k-points) and 7 s (32 k-points) on 4 vCPUs (AMD EPYC).", "HSE06 single point with band energies (12 atoms, 54 k-points, bands at 4 k-points): 53 s on 16 vCPUs (AMD EPYC).", "HSE06 single point, 4 runs (cell with vacuum): from 6.0 min (24 atoms, 9 k-points) to 43 min (36 atoms, 12 k-points) on 16 vCPUs (AMD EPYC), summing to 74 min.", "Together these used 37 vCPU-hours.", "These runs were for 6 cuts of its faces together."]}}